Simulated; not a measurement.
{"formula": "CrP3O9", "space_group": "P-6c2", "property": "magnetic ground state among collinear orders", "method": {"name": "r²SCAN+U (U = 1 eV on Cr)", "program": "dft", "known_error": "On oxides and halides with a U in our tests, it told rightly whether a magnet has a net moment or is an antiferromagnet in 158 of 184, missed measured ordered moments by 0.3 μB on average, and gave an order to 10 of 11 that really have none. Its competing phases and elements may have used any of our builds. Put on one zero, their energies agreed within 0.13 meV per atom in nine of ten, but about one magnetic run in fifty ended in another state."}, "notes": ["The moments are spins alone, and a site's is that within a sphere whose radius is about 0.4 of its atom's shortest bond.", "In our tests on oxides, the gap in r²SCAN with a U missed measured ones by 0.5 eV on average, and was about as often too wide as too narrow."], "caution": "Some of these results are doubtful; see the notes after them.", "values": {"magnetic_order": "antiferromagnetic", "kind_of_order_is_decided_in_this_method": true, "net_moment_μB_per_formula_unit": 0.0, "site_moments_μB": {"Cr": [2.43, -2.43]}, "list_of_orders": [{"order": "the ground state's order (spins opposed in all of the Cr–Cr pairs at 4.78 Å and 2/3 at 6.53 Å)", "energy_meV_per_magnetic_atom": -4.1}, {"order": "spins opposed in all of the Cr–Cr pairs at 4.78 Å and none at 6.53 Å", "energy_meV_per_magnetic_atom": -3.8}, {"order": "spins opposed in half of the Cr–Cr pairs at 4.78 Å and 2/3 at 6.53 Å", "energy_meV_per_magnetic_atom": -1.9}, {"order": "spins opposed in half of the Cr–Cr pairs at 4.78 Å and none at 6.53 Å", "energy_meV_per_magnetic_atom": -1.9}, {"order": "parallel spins", "energy_meV_per_magnetic_atom": 0}]}, "structure": {"cell": {"a": 6.527, "c": 9.551}, "sites": [["Cr", "2a", 0, 0, 0], ["P", "6k", 0.1097, 0.3793, 0.25], ["O", "6k", 0.0902, 0.6118, 0.25], ["O", "12l", 0.0046, 0.2512, 0.1168]], "relaxed_in": "r²SCAN+U (U = 1 eV on Cr)", "starting_structure": "a calculated one from the Materials Project"}, "ground_state": {"method": "r²SCAN+U", "program": "dft", "energy_above_hull_meV_per_atom": 19}, "notes_on_the_results": {"notes": ["By their coarse meshes of k-points, the list's energies can be several meV off.", "The crystal lies 19 meV per atom above another structure of this formula, a measured one (COD 2106239) in space group P2_1/c.", "Spins are opposed in all of the Cr–Cr pairs at 4.78 Å and in 2/3 at 6.53 Å. The spins form alternating (102) layers, 3.6 Å apart.", "This is the lowest state found from seven collinear starts. The list's distances and energies, per Cr, are from rougher runs with fewer k-points, on the structure relaxed from parallel spins. With the full k-points, and relaxed only where that promised a gain, this state lies 4.1 meV per Cr below parallel spins. Relaxing this order promised next to no gain, so its structure is the one to which the parallel start relaxed. The list leaves out further states, from +0.3 up."]}}